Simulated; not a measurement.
{"formula": "Y(CN2)F", "space_group": "P2_1/m", "property": "relaxed structure and formation energy", "method": {"name": "r²SCAN", "program": "dft", "known_error": "On compounds other than oxides and halides in our tests, it missed measured formation enthalpies by 0.06 eV per atom and volumes by 1.6% on average. Its competing phases and elements may have used any of our builds. Put on one zero, their energies agreed within 0.13 meV per atom in nine of ten, but about one magnetic run in fifty ended in another state."}, "notes": ["A learned potential took the relaxation's first steps, and DFT finished it. No distortion of lower symmetry was looked for, except any that an order of spins or orbitals brings, so the crystal may be unstable against one.", "The hull is built from a list of measured and predicted phases of these elements, in the same method. Most of those were relaxed by a learned potential and then loosely by DFT, which in a few left the potential's cell as it was.", "In our tests the cohesive energies of 22 transition metals missed by 0.4 eV per atom on average, and a compound carries its elements' errors in proportion.", "A label such as N1 counts that element's sites, in the structure's order.", "The formation energy is relative to hcp Y (ferromagnetic in r²SCAN, unlike the real metal; the moments lower that metal by about 40 meV per Y atom), graphite, N₂ molecules and F₂ molecules.", "The gap in r²SCAN is typically 20 to 30% too narrow, by our tests."], "structure": {"cell": {"a": 5.421, "b": 3.504, "c": 6.452, "beta": 97.38}, "sites": [["Y", "2e", 0.1443, 0.25, 0.2687], ["C", "2e", 0.3517, 0.25, 0.8318], ["N", "2e", 0.1381, 0.25, 0.8803], ["N", "2e", 0.5595, 0.25, 0.7831], ["F", "2e", 0.8346, 0.25, 0.4867]], "relaxed_in": "r²SCAN", "before_relaxation": {"source": "a calculated one from the Alexandria database", "space_group": "P2_1/m", "cell": {"a": 5.466, "b": 3.52, "c": 6.591, "beta": 95.97}, "sites": [["Y", "2e", 0.1384, 0.25, 0.2638], ["C", "2e", 0.3556, 0.25, 0.8345], ["N", "2e", 0.1391, 0.25, 0.8791], ["N", "2e", 0.5669, 0.25, 0.7921], ["F", "2e", 0.8326, 0.25, 0.4904]]}}, "values": {"formation_energy_eV_per_atom": -1.87, "energy_above_hull_meV_per_atom": 12, "cohesive_energy_eV_per_atom": 6.31, "band_gap_eV": 3.73, "gap_is_direct": true, "least_direct_gap_eV": 3.73, "density_g_per_cm3": 4.04, "volume_Å3_per_atom": 12.15, "magnetic_order": "none", "dimensions_of_bonding": 3, "is_polar": false, "nearest_neighbours_Å": {"C–N": 1.21, "Y–F": 2.32}, "neighbours": {"Y": "3 F (1 at 2.32 and 2 at 2.35 Å) and 5 N (2 at 2.43, 2 at 2.44 and 1 at 2.50 Å)", "C": "2 N at 1.21 and 1.24 Å (180° apart)", "N1": "1 C at 1.24 Å and 3 Y (2 at 2.44 and 1 at 2.50 Å)", "N2": "1 C at 1.21 Å and 2 Y at 2.43 Å", "F": "3 Y (1 at 2.32 and 2 at 2.35 Å)"}, "shortest_distances_of_other_pairs_Å": {"Y–Y": 3.5}, "lowest_mixture_of_other_formulas": [{"formula": "Y2(CN2)3", "space_group": "C2/m", "share_of_atoms": 0.733, "formation_energy_eV_per_atom": -0.935, "structure_is_by_analogy": true}, {"formula": "YF3", "space_group": "Pnma", "share_of_atoms": 0.267, "formation_energy_eV_per_atom": -4.486, "structure_is_from": "the Materials Project"}], "energy_above_that_mixture_meV_per_atom": 12}, "notes_on_the_results": {"notes": ["Through its 5 N and 3 F, Y shares faces with 2 Y, and edges with 4 Y. That count leaves out C.", "Another structure of this formula, one built by analogy with a form of LaCN₂F, in space group Cmcm, lies 6 meV per atom above the crystal.", "No moments survive from a start with parallel spins.", "The band gap is direct, at the zone-boundary point k = (0.5, 0, 0). The valence bands are as high at the zone-boundary point k = (0.5, 0, −0.5), to within 0.01 eV. Here k is in the reciprocal axes of the conventional cell."]}, "run_times": {"relaxation_and_ground_state": ["The learned potential PET-MAD, first guess at the structure, which DFT may not use (10 atoms): 16 s on 4 vCPUs (Intel Xeon).", "r²SCAN single point, 2 runs (10 atoms): 7 s (80 k-points, spin-polarised) and 11 s (294 k-points) on 4 vCPUs (AMD EPYC).", "r²SCAN relaxation (10 atoms, 80 k-points, 8 steps): 14 s on 4 vCPUs (AMD EPYC).", "r²SCAN single point with band energies, 2 runs (10 atoms, 80 k-points): 7 s (bands at 20 k-points) and 13 s (bands at 162 k-points) on 4 vCPUs (AMD EPYC).", "Together these used 4.5 vCPU-minutes."]}}